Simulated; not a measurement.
{"formula": "Ni4Si", "space_group": "I4/m", "property": "Bader charges", "method": {"name": "r²SCAN, with Bader's analysis of the density", "program": "our DFT code", "known_error": "In our tests on over 100 crystals, our DFT code's and VASP's mean charges of an element differed by 0.01 e in the median, and by about 0.3 e at most, in perchlorates, where our DFT code's match a calculation with all the electrons."}, "notes": ["A Bader charge is not an oxidation state: in a salt it's usually smaller, and in an alloy it also counts how the atoms share the space.", "Our own script averages the atoms' charges, and gives any maximum of the density on a bond between two like atoms of a non-metal or metalloid to those atoms.", "Electrons between the atoms, as in an electride, count as an atom's unless the density has a maximum there."], "structure": {"cell": {"a": 5.425, "c": 3.543}, "sites": [["Ni", "8h", 0.1994, 0.3971, 0], ["Si", "2a", 0, 0, 0]], "relaxed_in": "r²SCAN", "starting_structure": "a calculated one from the Alexandria database"}, "values": {"mean_charges_e": {"Ni": -0.1, "Si": 0.4}, "mean_basin_volumes_Å3": {"Ni": 10.3, "Si": 10.9}}, "ground_state": {"method": "r²SCAN", "program": "our DFT code", "energy_above_hull_meV_per_atom": 57, "magnetic_order": "none"}, "notes_on_the_results": {"notes": ["The remaining notes are on the crystal's structure and ground state.", "The crystal's relaxation began in space group C2/m with 5 atoms in the primitive cell, and ended within 0.03 Å of the higher symmetry of space group I4/m."]}, "run_times": {"this_property": ["Our DFT code, r²SCAN single point with Bader charges (5 atoms, 2,048 k-points): 21 s on 4 vCPUs (AMD EPYC)."]}}